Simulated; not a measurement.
{"formula": "K2AgSbS4", "space_group": "Pnn2", "property": "spin–orbit splittings at the band edges", "method": {"name": "r²SCAN with spin–orbit coupling", "program": "dft", "known_error": "In our tests on 11 semiconductors with no atom heavier than tellurium, r²SCAN's split-off energies were typically 5% under the measured ones (in Carrier and Wei, arXiv:cond-mat/0403409), while its gaps are usually too narrow, and its spin splittings have had only one test against measurement (Sakano et al., arXiv:1205.3005)."}, "notes": ["The bands, and so the gap, were made self-consistent with spin–orbit coupling, with no atom moved.", "Coordinates of k are in the reciprocal axes of the conventional cell.", "The remaining notes are on the crystal's structure and ground state.", "r²SCAN+rVV10 puts Cu's and Ag's filled d levels too high, so such a compound's gap is typically 0.6 to 1.1 eV too narrow, and can close."], "structure": {"cell": {"a": 10.212, "b": 10.494, "c": 7.852}, "sites": [["K", "2a", 0, 0, 0], ["K", "2b", 0, 0.5, 0.3376], ["K", "4c", 0.2548, 0.2291, 0.4994], ["Ag", "2a", 0, 0, 0.5125], ["Ag", "2b", 0, 0.5, 0.7968], ["Sb", "4c", 0.2281, 0.7742, 0.5001], ["S", "4c", 0.0449, 0.7974, 0.3196], ["S", "4c", 0.075, 0.2783, 0.8438], ["S", "4c", 0.2145, 0.9486, 0.6881], ["S", "4c", 0.2182, 0.577, 0.64]], "relaxed_in": "r²SCAN+rVV10", "starting_structure": "a measured one from the Crystallography Open Database"}, "values": {"r²SCAN_gap_without_the_coupling_eV": 1.53, "r²SCAN_gap_with_the_coupling_eV": 1.53, "valence_top_at": "zone-boundary point k = (0.5, 0.5, 0.5)", "conduction_bottom_at": "Γ", "valence_spin_splitting_meV": 0, "valence_spin_splitting_coefficient_α_eV_Å": 0.05, "conduction_spin_splitting_meV": 0, "conduction_spin_splitting_coefficient_α_eV_Å": "under 0.05"}, "ground_state": {"method": "r²SCAN+rVV10", "program": "dft", "energy_above_hull_meV_per_atom": 2, "magnetic_order": "none"}, "notes_on_the_results": {"notes": ["Without the coupling, neither edge is a threefold level that lies clear of the other bands, so no split-off energy is given.", "Spins at the valence edge: the band's two branches lie within 1 meV of each other. Near the zone-boundary point k = (0.5, 0.5, 0.5) they part by 2αk, with a linear coefficient α of 0.05 eV Å along [0 1 0] and next to nothing across it. The spins keep mostly to one axis, along [1 0 0]. Their component along it makes up 99% of their squared length, with each direction of k weighted by its splitting squared. Rashba's pattern makes up 42% of the spins' squared length, with the same weights.", "Spins at the conduction edge: the band's two branches lie within 1 meV of each other. Near Γ they have no splitting that is linear in k, or one with a coefficient under 0.05 eV Å. The fit gives about 0.010, which is too small to be resolved here."]}, "run_times": {"this_property": ["r²SCAN single point (32 atoms, 3×3×3 k-mesh): 34 s on 4 vCPUs (AMD EPYC).", "r²SCAN single point (32 atoms, 54 k-points): 22 s on 16 vCPUs (AMD EPYC).", "r²SCAN single point with band energies, 2 runs (32 atoms, 3×3×3 k-mesh): 25 s (bands at 15 k-points) and 43 s (bands at 47 k-points) on 16 vCPUs (AMD EPYC).", "r²SCAN+SOC single point with band energies (32 atoms, 3×3×3 k-mesh, with a search for the band edges over many further k-points): 4.5 min on 16 vCPUs (AMD EPYC).", "Together these used 99 vCPU-minutes."]}}